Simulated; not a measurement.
{"formula": "LaRh5Si2", "space_group": "Immm", "property": "plasma frequency and Fermi velocity", "method": {"name": "r²SCAN", "program": "The DFT code and BoltzTraP2 26.3.1", "known_error": "In our tests on 28 metals, its plasma frequencies missed the measured ones by 13% in the median and were mostly too high, most of all in the magnets Fe and FeSn, at 1.7 and 2.6 times the measured."}, "notes": ["BoltzTraP2 interpolated the bands from 283 irreducible k-points. The sums over the Fermi surface are at 300 K, without spin–orbit coupling. The plasma frequency is Drude's, unscreened. All electrons are taken to have one mean free path λ, which isn't calculated. Correlations that make electrons heavier are left out."], "values": {"plasma_frequency_eV": 3.77, "rms_fermi_velocity_1e5_m_per_s": 4.31, "resistivity_times_mean_free_path_1e-16_ohm_m2": 16.0, "lowest_plasma_frequency_eV": 3.38, "highest_plasma_frequency_eV": 4.34, "resistivity_times_mean_free_path_along_best_axis_1e-16_ohm_m2": 12.9, "resistivity_times_mean_free_path_along_worst_axis_1e-16_ohm_m2": 19.0}, "structure": {"cell": {"a": 3.885, "b": 6.691, "c": 9.887}, "sites": [["La", "2a", 0, 0, 0], ["Rh", "2d", 0.5, 0, 0.5], ["Rh", "8l", 0, 0.1997, 0.3509], ["Si", "4j", 0.5, 0, 0.268]], "relaxed_in": "r²SCAN", "starting_structure": "a calculated one from the Alexandria database"}, "ground_state": {"method": "r²SCAN", "program": "dft", "energy_above_hull_meV_per_atom": 17, "magnetic_order": "none"}, "notes_on_the_results": {"notes": ["The plasma frequency is 4.34 eV along a, 3.51 along b and 3.38 along c, with a root mean square of 3.77. On their own k-mesh, these sums have 0.47 states per eV and atom at the Fermi level.", "The resistivity times λ is 12.9 × 10⁻¹⁶ Ω m² along a, 17.4 along b and 19.0 along c, with a harmonic mean of 16.0."]}, "run_times": {"this_property": ["r²SCAN single point with band energies (8 atoms, 320 k-points, bands at 102 k-points): 17 s on 4 vCPUs (AMD EPYC).", "r²SCAN single point with band energies, 2 runs (8 atoms, 320 k-points): 12 s (bands at 283 k-points) and 13 s (bands at 320 k-points) on 16 vCPUs (AMD EPYC).", "BoltzTraP2, band interpolation and Boltzmann transport, 2 runs (8 atoms, 6 bands): 5 s (102 irreducible k-points) and 5 s (283 irreducible k-points) on 4 vCPUs (AMD EPYC).", "Together these used 8.5 vCPU-minutes."]}}